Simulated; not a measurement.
{"formula": "RhPd2Zn3", "space_group": "P4/mmm", "property": "orbital make-up of the electronic states", "method": {"name": "r²SCAN, with Löwdin's projections of the states", "program": "our DFT code", "known_error": "In our tests on 61 crystals, our DFT code and VASP agreed within 0.05 eV on a centre and 1 point on a share nine times in ten, but another choice of orbitals often changes a share by 10 to 60% of itself, and typically moves a centre by 0.1 eV, or by 0.3 for an early metal's d and 0.7 for a metal's p."}, "notes": ["Our DFT code projects the states on free atoms' orbitals, made orthogonal by Löwdin's method, and our own script averages over energy, so counts and shares are approximate.", "A shell's centre is the mean energy of the middle 80% of its filled states, over all its element's atoms, and its marks are the means around their 10% and 90% points. Its count includes its share of the bonds, so a formally empty shell has one too.", "In our tests against measurement (in arXiv:1505.05245 and arXiv:2007.11150), r²SCAN put the d states of Zn and Cd 1.6 to 3.2 eV too high.", "Energies are from the Fermi level, and states are counted down to −12 eV, or −17 for Zn 3d. A shell may have gaps between its marks, so its centre is a mean and needn't be a level. Weight in a distant band can pull a mark far out, and the centre too.", "Densities of states are of both spins, and are converged to about 5%, except beside narrow peaks and in dips. Those at the Fermi level are averaged over about 0.1 eV, so beside a steep edge they take in its tail."], "caution": "Some of these results are doubtful; see the notes after them.", "structure": {"cell": {"a": 3.024, "c": 8.971}, "sites": [["Rh", "1a", 0, 0, 0], ["Pd", "2g", 0, 0, 0.3328], ["Zn", "1d", 0.5, 0.5, 0.5], ["Zn", "2h", 0.5, 0.5, 0.1595]], "relaxed_in": "r²SCAN", "starting_structure": "a calculated one from the Alexandria database"}, "values": {"filled_shells": {"Rh 4d": {"electrons_per_atom": 8.8, "centre_eV": -2.17, "lower_mark_eV": -5.0, "upper_mark_eV": -0.8}, "Pd 4d": {"electrons_per_atom": 9.6, "centre_eV": -3.32, "lower_mark_eV": -5.6, "upper_mark_eV": -1.9}, "Zn 3d": {"electrons_per_atom": 10.0, "centre_eV": -7.28, "lower_mark_eV": -7.7, "upper_mark_eV": -6.3}}, "states_at_the_fermi_level_per_eV_per_atom": 0.21, "mean_states_per_eV_per_atom_in_ranges_from_the_fermi_level": {"−1.5 to 0 eV": 0.59, "−0.3 to 0 eV": 0.2, "0 to 0.3 eV": 0.22, "0 to 1.5 eV": 0.3}, "shares_at_the_fermi_level_percent": {"Pd 4d": 23, "Rh 4d": 18, "Zn 3d": 2, "the rest": 58}, "states_at_the_fermi_level_per_eV_per_atom_of_its_element": {"Rh 4d": 0.23, "Pd 4d": 0.15, "Zn 3d": 0.007}}, "ground_state": {"method": "r²SCAN", "program": "our DFT code", "energy_above_hull_meV_per_atom": 1, "magnetic_order": "none"}, "notes_on_the_results": {"notes": ["Within 1.5 eV of the Fermi level the density of states, per eV and atom and averaged over about 0.1 eV, is highest (1.07) at −1.20 eV. Within 1.5 eV of the Fermi level it is lowest (0.20) at −0.25 eV.", "The rest of the states lies in shells that aren't named, such as most elements' outer s, or in no orbital, as between the atoms. At the Fermi level it is so large that the named shells are a poor description. Most metals' empty p shells aren't projected on, so their neighbours' counts and shares take in part of that weight."]}, "run_times": {"this_property": ["Our DFT code, r²SCAN single point with density of states (6 atoms, 576 k-points, 3,872-point k-mesh for the density of states): 42 s on 4 vCPUs (AMD EPYC)."]}}